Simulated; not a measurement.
{"property": "binding energies and charge levels of a defect pair", "host": "monoclinic HfO₂", "formula": "HfO2", "space_group": "P2_1/c", "defect": "Ba on a site of Hf next to W on a site of Hf", "symbol": "Ba_Hf–W_Hf", "method": "The defects' values and the gaps are calculated by DFT, and not measured. The main ones are the hybrid HSE06's, with PBE0's and r²SCAN's beside them where those were obtained. The program is the DFT code, a plane-wave PAW code, at 420 eV, with one mean-value k-point in each supercell. In every functional the cell is held at r²SCAN's lattice, and the host's sites and the distances between them are r²SCAN's. At each charge r²SCAN relaxed many starts in the small cell (sites, bonds made or broken, spins and random moves), and the best of those in the main cell. HSE06 then relaxed the best few at the charges that might be stable, with further starts where a carrier might settle on one atom. PBE0, whose gap is wider, relaxed HSE06's lowest states again. Charged cells have Kumagai and Oba's correction (Phys. Rev. B 89, 195205), by our own code, with the static permittivity. Band edges are the perfect crystal's in the same functional, a hybrid's from a coarse mesh plus r²SCAN's change to a fine one, and they aren't shifted to the measured gap. As a check of the size, r²SCAN's lowest structures were relaxed again in the large cell. There is no spin–orbit coupling, dispersion term or vibrational energy. Each run's spin is collinear and fixed. Open shells with no net spin were tried only on dangling bonds in a covalent crystal, or where some moments had turned over by themselves. Holes on separate anions were mostly tried only with parallel spins, so their net spin is undecided.", "known_error": "Against 60 measured levels of pairs, most of them in Si and none a deep one in an oxide, this method's HSE06 missed by 0.09 eV on average and by at most 0.42, so close levels or spins may be in the wrong order, and 14 of the 60 came out metastable or at or beyond a band's edge. Against 18 measured binding energies HSE06 missed by 0.21 eV on average and by at most 0.74, nearly always binding too strongly. Other functionals' values weren't checked against measurements. Levels in wide-gap oxides and nitrides are probably less sure, since they move with the share of exact exchange. The large cell moved about 95% of r²SCAN's levels and bindings by 0.09 eV or less, though it tends to move a layered host's further. Searching 61 defects again, with three times the random moves, found a lower state in HSE06 for 5 of them, by 0.2 to 0.5 eV, and at 7 of 183 stable charges.", "definitions": "The two parts are nearest neighbours of their kinds of site, and an interstitial lies beside its partner or on an atom beside it. A binding energy is the separate parts' energy less the pair's, so it's positive where they attract. At a fixed charge the parts share it in the cheapest way that their counted states allow, which may leave a hole (h⁺) or an electron (e⁻) to the crystal. At a given Fermi level each has its own stable charge, and electrons come and go at that level. A neutral defect is the lowest of its neutral state and its charged ones with their carriers given to the crystal, at the band's edge or self-trapped. Each charge has the lowest sites, shape and spin that were found for it, so a level may join states on unlike sites. Levels are thermodynamic. Stable charges, structures and unlabelled values are HSE06's. A level at or just beyond an edge is of a localised state, and may lie inside the real gap, above all where HSE06's is too narrow. Another functional's values are for the same charges, from its own valence band, and may lie outside its own gap. They're left out where no such state was obtained in it, or its lowest isn't counted. A state isn't counted if a carrier has over 30% of its weight spread on the far half of the atoms, so shallow, hydrogen-like levels are missing, and such a donor or acceptor shows as charged across the gap. Nor is one in which the host breaks down at an extreme charge, by joining its anions with more holes than the parts bring or by further atoms leaving their sites, though most that have a milder charge's shape do count, as do most pairs with v_O at +2. Such states weren't searched in full. A state's energy is its cell's less the perfect cell's, with its electrons exchanged at the valence band's top and no reservoir for its atoms. Its nearest atoms are in Å from its middle. An atom's moment is the spin in its share of the cell, which can be a neighbour's dangling bond's. A small v is a vacancy.", "notes_with_values_in_HSE06_unless_they_name_another_method": ["Some of these results are doubtful; see the notes after them."], "band_gap_eV": {"HSE06": 5.69, "PBE0": 6.45, "r2SCAN": 4.59}, "binding_energies": {"at_fixed_charge": [{"reaction": "Ba_Hf(+1) + W_Hf(+2) → Ba_Hf–W_Hf(+3)", "doubt": "Undecided, since in HSE06 it would move by +0.4 eV with the rearranged states that aren't counted.", "binding_eV": {"HSE06": -0.54, "r2SCAN": -0.29}}, {"reaction": "Ba_Hf(0) + W_Hf(+2) → Ba_Hf–W_Hf(+2)", "doubt": "Undecided, since in HSE06 it would move by +0.7 eV with the rearranged states that aren't counted.", "binding_eV": {"HSE06": -0.15, "PBE0": -0.16}}, {"reaction": "Ba_Hf(-1) + W_Hf(+2) → Ba_Hf–W_Hf(+1)", "binding_eV": {"HSE06": 0.94, "PBE0": 0.94, "r2SCAN": 0.89, "r2SCAN_in_the_large_cell": 0.94}}, {"reaction": "Ba_Hf(-2) + W_Hf(+2) → Ba_Hf–W_Hf(0)", "binding_eV": {"HSE06": 1.43, "PBE0": 1.43, "r2SCAN": 1.34, "r2SCAN_in_the_large_cell": 1.35}}, {"reaction": "Ba_Hf(-2) + W_Hf(+1) → Ba_Hf–W_Hf(-1)", "binding_eV": {"HSE06": 0.8, "PBE0": 0.8, "r2SCAN": 0.78, "r2SCAN_in_the_large_cell": 0.79}}, {"reaction": "Ba_Hf(-2) + W_Hf(0) → Ba_Hf–W_Hf(-2)", "binding_eV": {"HSE06": 0.22, "PBE0": 0.22, "r2SCAN": 0.22, "r2SCAN_in_the_large_cell": 0.22}}, {"reaction": "Ba_Hf(-2) + W_Hf(-1) → Ba_Hf–W_Hf(-3)", "binding_eV": {"HSE06": -0.38, "PBE0": -0.38, "r2SCAN": -0.24, "r2SCAN_in_the_large_cell": -0.25}}], "by_fermi_level_in_HSE06": [{"fermi_level": "the host's own trapped hole's", "reaction": "Ba_Hf(+1) + W_Hf(+2) → Ba_Hf–W_Hf(+3)", "binding_eV": {"HSE06": -0.54}}, {"fermi_level": "mid-gap", "reaction": "Ba_Hf(-2) + W_Hf(+1) → Ba_Hf–W_Hf(0) + e⁻", "binding_eV": {"HSE06": 1.37}}, {"fermi_level": "the conduction band's bottom", "reaction": "Ba_Hf(-2) + W_Hf(-3) → Ba_Hf–W_Hf(-3) + 2 e⁻", "binding_eV": {"HSE06": -0.68}}], "between_neutral_defects_in_HSE06": {"binding_eV": {"HSE06": 4.54}, "with_their_carriers_in_the_crystal": []}, "further_apart_in_r2SCAN": {"charge": 0, "about": "Some pairings beyond nearest neighbours, on the nearest pair's kinds of site, each relaxed once at its spin, with no search. A negative energy means that it's bound more strongly.", "pairings": [{"sites_apart_Å": 4.54, "energy_above_the_nearest_pair_eV": {"r2SCAN": 0.84}}]}}, "stable_charges_in_HSE06": [3, 2, 1, 0, -1, -2, -3], "charge_transition_levels": [{"transition": "(+3/+2)", "above_valence_band_eV": {"HSE06": 0.33, "PBE0": 0.71}, "below_conduction_band_in_HSE06_eV": 5.36}, {"transition": "(+2/+1)", "above_valence_band_eV": {"HSE06": 0.53, "PBE0": 0.91}, "below_conduction_band_in_HSE06_eV": 5.16}, {"transition": "(+1/0)", "above_valence_band_eV": {"HSE06": 1.02, "PBE0": 1.41, "r2SCAN": 0.43, "r2SCAN_in_the_large_cell": 0.51}, "below_conduction_band_in_HSE06_eV": 4.66}, {"transition": "(0/-1)", "above_valence_band_eV": {"HSE06": 3.42, "PBE0": 3.79, "r2SCAN": 2.79, "r2SCAN_in_the_large_cell": 2.79}, "below_conduction_band_in_HSE06_eV": 2.27}, {"transition": "(-1/-2)", "above_valence_band_eV": {"HSE06": 4.04, "PBE0": 4.43, "r2SCAN": 3.36, "r2SCAN_in_the_large_cell": 3.36}, "below_conduction_band_in_HSE06_eV": 1.65}, {"transition": "(-2/-3)", "above_valence_band_eV": {"HSE06": 5.51, "PBE0": 5.91, "r2SCAN": 4.67, "r2SCAN_in_the_large_cell": 4.69}, "below_conduction_band_in_HSE06_eV": 0.18}], "parts_alone": {"Ba_Hf": {"stable_charges_in_HSE06": [1, 0, -2], "charge_transition_levels": [{"transition": "(+1/0)", "above_valence_band_eV": {"HSE06": 0.71, "r2SCAN": 0.14}, "below_conduction_band_in_HSE06_eV": 4.97}, {"transition": "(0/-2)", "above_valence_band_eV": {"HSE06": 1.57, "PBE0": 1.95, "r2SCAN": 0.79, "r2SCAN_in_the_large_cell": 0.81}, "below_conduction_band_in_HSE06_eV": 4.12}], "levels_of_metastable_charges_between": [{"transition": "(0/-1)", "above_valence_band_eV": {"HSE06": 1.62, "PBE0": 2.01, "r2SCAN": 0.71, "r2SCAN_in_the_large_cell": 0.7}, "below_conduction_band_in_HSE06_eV": 4.06}, {"transition": "(-1/-2)", "above_valence_band_eV": {"HSE06": 1.51, "PBE0": 1.89, "r2SCAN": 0.88, "r2SCAN_in_the_large_cell": 0.92}, "below_conduction_band_in_HSE06_eV": 4.18}]}, "W_Hf": {"stable_charges_in_HSE06": [2, 1, 0, -1, -3], "charge_transition_levels": [{"transition": "(+2/+1)", "above_valence_band_eV": {"HSE06": 2.79, "PBE0": 3.16, "r2SCAN": 2.22, "r2SCAN_in_the_large_cell": 2.22}, "below_conduction_band_in_HSE06_eV": 2.9}, {"transition": "(+1/0)", "above_valence_band_eV": {"HSE06": 3.46, "PBE0": 3.85, "r2SCAN": 2.8, "r2SCAN_in_the_large_cell": 2.8}, "below_conduction_band_in_HSE06_eV": 2.22}, {"transition": "(0/-1)", "above_valence_band_eV": {"HSE06": 4.91, "PBE0": 5.31, "r2SCAN": 4.21, "r2SCAN_in_the_large_cell": 4.21}, "below_conduction_band_in_HSE06_eV": 0.78}, {"transition": "(-1/-3)", "above_valence_band_eV": {"HSE06": 5.53, "PBE0": 5.93, "r2SCAN": 4.78, "r2SCAN_in_the_large_cell": 4.81}, "below_conduction_band_in_HSE06_eV": 0.15}], "levels_of_metastable_charges_between": [{"transition": "(-2/-3)", "above_valence_band_eV": {"HSE06": 5.29, "PBE0": 5.68, "r2SCAN": 4.73, "r2SCAN_in_the_large_cell": 4.78}, "below_conduction_band_in_HSE06_eV": 0.4}]}}, "states": [{"method": "HSE06", "charge": 3, "stable_for_fermi_levels_eV": [0.0, 0.33], "net_spin_μB": 3, "structure": "One Ba lies 0.36 Å from a 7-fold site of Hf, with 8 O at 2.43 to 3.23 Å. One W lies on a 7-fold site of Hf, with 7 O at 1.79 to 2.23 Å. Those two atoms are 4.03 Å apart. Its largest moments, in μB, are 0.67 on O, 0.54 on O, 0.52 on O, 0.44 on O, 0.43 on O and 0.28 on O.", "energy_eV": {"HSE06": 15112.276}, "of_which_Kumagai_Oba_correction_eV": 0.499, "nearest_atoms": ["Ba 1.35 -1.48 -0.16", "W -1.35 1.48 0.16", "O 0.17 0.58 0.40", "O -0.27 2.89 -0.45", "O -1.97 0.14 -1.11", "O -2.84 2.45 1.06", "O -0.70 2.03 2.02", "O -2.43 2.46 -1.43", "O -2.36 -0.11 1.37", "O -0.86 -2.30 -0.71", "O 2.62 -2.90 1.40", "O 2.84 -2.95 -1.55", "O 2.67 -0.06 1.50", "O 0.79 -0.58 -2.56", "O 3.20 -0.02 -1.34", "O 4.66 -3.00 2.07", "O -2.65 -2.60 -1.66", "O 1.16 0.16 -4.63"], "next_state_found": {"method": "HSE06", "higher_by_eV": {"HSE06": 0.0}, "net_spin_μB": 1, "structure": "One Ba lies 0.36 Å from a 7-fold site of Hf, with 8 O at 2.42 to 3.23 Å. One W lies on a 7-fold site of Hf, with 7 O at 1.79 to 2.23 Å. Those two atoms are 4.03 Å apart. Its largest moments, in μB, are 0.66 on O, 0.53 on O, -0.51 on O, -0.44 on O, 0.43 on O and 0.28 on O. With opposed moments it may be a broken-symmetry stand-in, in which case the true spin state and the gaps to other spins may differ."}}, {"method": "HSE06", "charge": 2, "stable_for_fermi_levels_eV": [0.33, 0.53], "net_spin_μB": 2, "structure": "One Ba lies 0.33 Å from a 7-fold site of Hf, with 8 O at 2.38 to 3.34 Å. One W lies on a 7-fold site of Hf, with 7 O at 1.79 to 2.23 Å. Those two atoms are 4.00 Å apart. Its largest moments, in μB, are 0.56 on O, 0.51 on O, 0.45 on O and 0.39 on O.", "energy_eV": {"HSE06": 15112.607}, "of_which_Kumagai_Oba_correction_eV": 0.202, "nearest_atoms": ["Ba 1.34 -1.46 -0.20", "W -1.34 1.46 0.20", "O 0.18 0.56 0.44", "O -0.27 2.87 -0.42", "O -1.96 0.11 -1.08", "O -2.83 2.43 1.09", "O -0.69 1.99 2.06", "O -2.42 2.43 -1.40", "O -2.35 -0.13 1.40", "O 2.42 -2.89 1.36", "O -0.87 -2.34 -0.69", "O 2.85 -2.97 -1.51", "O 0.81 -0.61 -2.57", "O 2.71 -0.10 1.51", "O 3.22 -0.03 -1.33", "O -2.65 -2.63 -1.63", "O 1.19 0.16 -4.63"], "next_state_found": {"method": "HSE06", "higher_by_eV": {"HSE06": 0.16}, "net_spin_μB": 2, "structure": "One Ba lies 0.41 Å from a 7-fold site of Hf, with 8 O at 2.38 to 3.17 Å. One W lies on a 7-fold site of Hf, with 7 O at 1.85 to 2.27 Å. Those two atoms are 3.58 Å apart. Its largest moments, in μB, are 0.69 on O, 0.52 on O, 0.43 on O and 0.22 on O."}}, {"method": "HSE06", "charge": 1, "stable_for_fermi_levels_eV": [0.53, 1.02], "net_spin_μB": 1, "structure": "One Ba lies 0.37 Å from a 7-fold site of Hf, with 8 O at 2.39 to 3.28 Å. One W lies on a 7-fold site of Hf, with 7 O at 1.79 to 2.24 Å. Those two atoms are 3.99 Å apart. Of the host's other atoms, these have drawn together: O–Hf from 3.57 to 2.88 Å. Its largest moments, in μB, are 0.53 on O and 0.43 on O.", "energy_eV": {"HSE06": 15113.138}, "of_which_Kumagai_Oba_correction_eV": 0.019, "nearest_atoms": ["Ba 1.34 -1.47 -0.17", "W -1.34 1.47 0.17", "O 0.19 0.58 0.42", "O -0.26 2.87 -0.46", "O -1.96 0.13 -1.11", "O -2.81 2.44 1.06", "O -0.68 2.00 2.04", "O -2.41 2.45 -1.45", "O -2.34 -0.13 1.36", "O 2.46 -2.91 1.37", "O -0.88 -2.33 -0.71", "O 0.75 -0.57 -2.43", "O 2.85 -2.96 -1.53", "O 2.72 -0.09 1.50", "O 3.24 -0.05 -1.35", "O -2.66 -2.61 -1.66"], "next_state_found": {"method": "HSE06", "higher_by_eV": {"HSE06": 0.11}, "net_spin_μB": 1, "structure": "One Ba lies 0.45 Å from a 7-fold site of Hf, with 8 O at 2.34 to 3.12 Å. One W lies on a 7-fold site of Hf, with 7 O at 1.78 to 2.30 Å. Those two atoms are 3.35 Å apart. Of the host's other atoms, these have drawn apart: Hf–O from 2.25 to 2.99 Å. Its largest moments, in μB, are 0.63 on O and 0.33 on O."}}, {"method": "HSE06", "charge": 0, "stable_for_fermi_levels_eV": [1.02, 3.42], "net_spin_μB": 0, "structure": "One Ba lies 0.31 Å from a 7-fold site of Hf, with 8 O at 2.35 to 3.27 Å. One W lies on a 7-fold site of Hf, with 7 O at 1.81 to 2.33 Å. Those two atoms are 3.38 Å apart. Of the host's other atoms, these have drawn apart: Hf–O from 2.25 to 2.94 Å.", "energy_eV": {"HSE06": 15114.162}, "of_which_Kumagai_Oba_correction_eV": 0, "nearest_atoms": ["Ba -1.16 0.17 -1.22", "W 1.16 -0.17 1.22", "O -0.28 0.93 1.08", "O 0.87 -0.84 -0.50", "O -0.01 -1.52 1.79", "O 1.84 1.28 2.45", "O 2.93 -0.94 0.51", "O 2.14 -1.10 2.78", "O 2.17 1.48 -0.07", "O -0.21 2.23 -1.81", "O -2.23 -1.34 -2.73", "O -2.61 -1.36 0.19", "O -2.60 1.52 -2.88", "O -2.96 1.55 0.05"], "next_state_found": {"method": "HSE06", "higher_by_eV": {"HSE06": 0.13}, "net_spin_μB": 0, "structure": "One W lies on a 7-fold site of Hf, with 6 O at 1.76 to 2.03 Å. One Ba lies 0.32 Å from a 7-fold site of Hf, with 7 O at 2.34 to 2.63 Å. Those two atoms are 3.72 Å apart."}}, {"method": "HSE06", "charge": -1, "stable_for_fermi_levels_eV": [3.42, 4.04], "net_spin_μB": 1, "structure": "One W lies on a 7-fold site of Hf, with 6 O at 1.76 to 2.11 Å. One Ba lies 0.32 Å from a 7-fold site of Hf, with 8 O at 2.34 to 3.37 Å. Those two atoms are 3.69 Å apart. Its largest moments, in μB, are 0.75 on W.", "energy_eV": {"HSE06": 15117.577}, "of_which_Kumagai_Oba_correction_eV": 0.142, "nearest_atoms": ["W 1.29 1.29 -0.28", "Ba -1.29 -1.29 0.28", "O 0.69 0.07 0.84", "O -0.32 2.32 -0.43", "O 0.57 0.48 -1.91", "O 2.41 2.67 -1.28", "O 2.04 2.48 1.29", "O 2.87 0.08 -0.98", "O -0.36 -3.34 -0.37", "O -2.36 0.24 -1.25", "O -0.65 -2.13 2.53", "O -2.79 0.26 1.65", "O -2.75 -2.61 -1.41", "O -3.20 -2.65 1.48"]}, {"method": "HSE06", "charge": -2, "stable_for_fermi_levels_eV": [4.04, 5.51], "net_spin_μB": 2, "structure": "One Ba lies on a 7-fold site of Hf, with 8 O at 2.33 to 3.34 Å. One W lies on a 7-fold site of Hf, with 7 O at 1.94 to 2.27 Å. Those two atoms are 3.37 Å apart. Its largest moments, in μB, are 1.44 on W.", "energy_eV": {"HSE06": 15121.616}, "of_which_Kumagai_Oba_correction_eV": 0.524, "nearest_atoms": ["Ba 1.20 -0.15 1.17", "W -1.20 0.15 -1.17", "O -0.68 1.04 0.47", "O 0.42 -0.96 -1.11", "O 0.08 1.62 -1.89", "O -2.25 1.14 -2.73", "O -1.79 -1.37 -2.59", "O -2.18 -1.40 0.05", "O -2.94 1.22 -0.20", "O 0.19 -2.17 1.81", "O 2.22 1.39 2.71", "O 2.63 1.43 -0.21", "O 2.60 -1.47 2.88", "O 3.03 -1.51 -0.05"], "next_state_found": {"method": "HSE06", "higher_by_eV": {"HSE06": 0.14}, "net_spin_μB": 2, "structure": "One Ba lies on a 7-fold site of Hf, with 7 O at 2.33 to 2.57 Å. One W lies on a 7-fold site of Hf, with 7 O at 1.89 to 2.22 Å. Those two atoms are 4.03 Å apart. Its largest moments, in μB, are 1.46 on W."}}, {"method": "HSE06", "charge": -3, "stable_for_fermi_levels_eV": [5.51, 5.69], "net_spin_μB": 1, "structure": "One Ba lies on a 7-fold site of Hf, with 7 O at 2.33 to 2.60 Å. One W lies on a 7-fold site of Hf, with 7 O at 1.95 to 2.37 Å. Those two atoms are 3.35 Å apart. Its largest moments, in μB, are 0.74 on W.", "energy_eV": {"HSE06": 15127.127}, "of_which_Kumagai_Oba_correction_eV": 1.039, "nearest_atoms": ["Ba -1.26 0.12 -1.10", "W 1.26 -0.12 1.10", "O 0.91 -0.65 -0.74", "O -0.46 1.00 1.13", "O -0.08 -1.67 1.77", "O 2.24 -1.14 2.75", "O 1.74 1.39 2.60", "O 2.18 1.53 -0.05", "O 3.02 -1.34 0.09", "O -0.22 2.15 -1.81", "O -2.26 -1.37 -2.71", "O -2.71 -1.44 0.23", "O -3.10 1.52 0.05", "O -2.63 1.46 -2.86"], "next_state_found": {"method": "HSE06", "higher_by_eV": {"HSE06": 0.15}, "net_spin_μB": 1, "structure": "One Ba lies on a 7-fold site of Hf, with 7 O at 2.33 to 2.58 Å. One W lies on a 7-fold site of Hf, with 7 O at 1.95 to 2.32 Å. Those two atoms are 4.08 Å apart. Its largest moments, in μB, are 0.82 on W."}}, {"method": "HSE06", "charge": -4, "stable_for_fermi_levels_eV": null, "net_spin_μB": 0, "structure": "One Ba lies 0.36 Å from a 7-fold site of Hf, with 7 O at 2.36 to 2.68 Å. One W lies 0.38 Å from a 7-fold site of Hf, with 7 O at 2.05 to 2.35 Å. Those two atoms are 3.32 Å apart. Of the host's other atoms, these have drawn together: O–Hf from 3.57 to 2.46 Å.", "energy_eV": {"HSE06": 15132.838}, "of_which_Kumagai_Oba_correction_eV": 1.675}, {"method": "HSE06", "charge": -5, "stable_for_fermi_levels_eV": null, "net_spin_μB": 1, "structure": "One W lies 0.59 Å from a 7-fold site of Hf, with 6 O at 1.99 to 2.64 Å. One Ba lies 0.41 Å from a 7-fold site of Hf, with 9 O at 2.41 to 3.12 Å. Those two atoms are 3.80 Å apart. Its largest moments, in μB, are 0.81 on W.", "energy_eV": {"HSE06": 15139.076}, "of_which_Kumagai_Oba_correction_eV": 2.472}, {"method": "HSE06", "charge": -6, "stable_for_fermi_levels_eV": null, "net_spin_μB": 0, "structure": "One W lies 0.74 Å from a 7-fold site of Hf, with 5 O at 2.05 to 2.44 Å and 2 Hf at 2.76 to 2.84 Å. One Ba lies 0.41 Å from a 7-fold site of Hf, with 10 O at 2.42 to 3.36 Å. Those two atoms are 3.79 Å apart.", "energy_eV": {"HSE06": 15145.036}, "of_which_Kumagai_Oba_correction_eV": 3.495}], "search": {"charges_tried": [-6, -5, -4, -3, -2, -1, 0, 1, 2, 3], "r2SCAN_relaxations_in_the_small_cell": 583, "r2SCAN_relaxations_in_the_main_cell": 91, "HSE06_relaxations": 45}, "host_crystal": {"lattice": "relaxed in r²SCAN", "primitive_cell_Å": ["5.1140 0.0000 -0.0063", "0.0000 5.1815 0.0000", "-0.8642 0.0000 5.2243"], "atoms_Å": ["Hf 0.8923 0.2168 1.5230", "Hf 3.3574 4.9648 3.6950", "Hf 3.7896 2.8075 1.0828", "Hf 0.4602 2.3740 4.1351", "O -0.1845 3.8465 2.7241", "O 4.4343 1.3350 2.4938", "O 4.0022 1.2557 5.1060", "O 0.2476 3.9258 0.1120", "O 1.6318 0.8613 3.4243", "O 2.6180 4.3202 1.7937", "O 2.1859 3.4521 4.4058", "O 2.0639 1.7294 0.8121"], "static_permittivity_in_r2SCAN_xx_yy_zz": [19.8, 18.3, 15.0], "supercells": {"small": {"atoms": 96, "nearest_image_Å": 10.6}, "main": {"atoms": 144, "nearest_image_Å": 12.4, "matrix": [[-1, 2, -1], [1, 2, 1], [2, -1, -1]], "k_point": [0.23, -0.23, -0.208]}, "large": {"atoms": 288, "nearest_image_Å": 15.9}}}, "notes_on_the_results": {"notes_with_values_in_HSE06_unless_they_name_another_method": ["Ba_Hf–W_Hf(+3) has another spin within 0.1 eV, so its spin is undecided.", "Ba_Hf–W_Hf(-3) has more electrons than such parts usually hold, near the conduction band, so some may be the host's own.", "Ba_Hf–W_Hf(-5) has a state in which atoms of the host have left their sites, which isn't counted, whether the host or a guest holds the further electrons. It would lie under the more positive charges for a Fermi level above 5.48 eV.", "Ba_Hf–W_Hf(+2) has a state in which atoms of the host have joined or left their sites to take the further holes, which isn't counted. It would lie under the less positive charges for a Fermi level below 1.14 eV. The state that is given lies 0.73 eV above it.", "Ba_Hf–W_Hf(+3) has a state in which atoms of the host have joined or left their sites to take the further holes, which isn't counted. It would lie under the less positive charges for a Fermi level below 0.63 eV. The state that is given lies 0.40 eV above it.", "Ba_Hf(+1) has more of the host's atoms off their sites than at -2, so its further carriers may be held by the rearranged host as much as by the defect.", "Ba_Hf(+1) wasn't searched in full, and its shape wasn't carried to further charges or to pairs, so a pair's binding against it may be too weak.", "Ba_Hf(0) has more of the host's atoms off their sites than at -2, so its further carriers may be held by the rearranged host as much as by the defect.", "Ba_Hf(+2) has a state in which atoms of the host have joined or left their sites to take the further holes, which isn't counted. It would lie under the less positive charges for a Fermi level below 0.75 eV.", "W_Hf(-3) has more electrons than such parts usually hold, near the conduction band, so some may be the host's own.", "W_Hf(-4) has a state in which atoms of the host have left their sites, which isn't counted, whether the host or a guest holds the further electrons. It would lie under the more positive charges for a Fermi level above 5.49 eV.", "In HSE06 the host traps a hole by itself, 0.10 eV from the band's edge, so a further one that a defect holds no more than 0.05 eV deeper isn't counted."]}, "run_times": ["search of many r²SCAN relaxations, four at a time, in the small cell, 14 runs (96 atoms): 2,338 to 5,860 s each on 16 vCPUs (AMD EPYC).", "r²SCAN relaxation, in the main cell, 93 runs: 70 to 576 s each on 8 vCPUs (AMD EPYC, Intel Xeon).", "HSE06 band edges, in the primitive cell (12 atoms): 17 s on 32 vCPUs (AMD EPYC).", "r²SCAN band edges, in the primitive cell, 2 runs (12 atoms): 8 to 42 s each on 32 vCPUs (AMD EPYC).", "HSE06 relaxation, in the main cell, 46 runs: 7 to 32 s each on one H100.", "r²SCAN relaxation, in the large cell: 94 s on 32 vCPUs (AMD EPYC).", "r²SCAN relaxation, in the large cell, 8 runs: 9 to 18 s each on one H100.", "PBE0 relaxation, in the main cell, 9 runs: 7 to 21 s each on one H100.", "PBE0 band edges, in the primitive cell (12 atoms): 15 s on 32 vCPUs (AMD EPYC)."]}